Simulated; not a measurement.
{"formula": "Pb3Ga3SbSi2O14", "space_group": "P321", "property": "electric field gradients and quadrupole couplings", "method": {"name": "r²SCAN", "program": "dft", "known_error": "In our tests on 74 crystals, 83 quadrupole couplings of various elements lay typically 10% from the measured ones, and within 25% four times in five, though small ones can be far off."}, "notes": ["The gradients are for atoms at rest. Vzz is the tensor's principal value of largest size. A coupling is the size of eQVzz/h, for the isotope's tabulated quadrupole moment Q (Stone, IAEA, INDC(NDS)-0833, 2021). A site's number counts its element's sites in the structure's order.", "Spin–orbit coupling is left out, which can move the gradients at and beside Pb and Sb. In our tests it moved some heavy elements' by next to nothing, and Bi's in Bi₂Se₃ by over half.", "We haven't compared a gradient at Pb with measurement, so the known error doesn't cover it.", "The remaining notes are on the crystal's structure and ground state.", "The gap in r²SCAN is typically 20 to 30% too narrow, by our tests.", "With spin–orbit coupling a gap in r²SCAN is usually too narrow, so it needn't be nearer the real one than the gap without."], "caution": "Some of these results are doubtful; see the notes after them.", "structure": {"cell": {"a": 8.362, "c": 5.095}, "sites": [["Pb", "3e", 0.4248, 0, 0], ["Ga", "3f", 0.7469, 0, 0.5], ["Sb", "1a", 0, 0, 0], ["Si", "2d", "1/3", "2/3", 0.4724], ["O", "2d", "1/3", "2/3", 0.7867], ["O", "6g", 0.0938, 0.2198, 0.7706], ["O", "6g", 0.173, 0.7013, 0.3426]], "relaxed_in": "r²SCAN", "starting_structure": "a calculated one from the Materials Cloud three-dimensional crystals database, as copied in the data set Massive Atomic Diversity"}, "values": {"sites": {"Pb": {"Vzz_1e21_V_per_m2": 12.7, "asymmetry": 0.31}, "Ga": {"Vzz_1e21_V_per_m2": -4.89, "asymmetry": 0.14, "isotope": "69Ga", "quadrupole_coupling_size_MHz": 20.2, "highest_NQR_line_MHz": 10.1}, "Sb": {"Vzz_1e21_V_per_m2": -3.35, "asymmetry": 0.0, "Vzz_axis": "along c", "isotope": "121Sb", "quadrupole_coupling_size_MHz": 44.0, "highest_NQR_line_MHz": 13.2}, "Si": {"Vzz_1e21_V_per_m2": -2.25, "asymmetry": 0.0}, "O1": {"Vzz_1e21_V_per_m2": 2.92, "asymmetry": 0.0, "isotope": "17O", "quadrupole_coupling_size_MHz": 1.81, "highest_NQR_line_MHz": 0.542}, "O2": {"Vzz_1e21_V_per_m2": -8.12, "asymmetry": 0.91, "isotope": "17O", "quadrupole_coupling_size_MHz": 5.03, "highest_NQR_line_MHz": 1.35}, "O3": {"Vzz_1e21_V_per_m2": 6.33, "asymmetry": 0.38, "isotope": "17O", "quadrupole_coupling_size_MHz": 3.92, "highest_NQR_line_MHz": 1.15}}}, "ground_state": {"method": "r²SCAN", "program": "dft", "energy_above_hull_meV_per_atom": 0, "magnetic_order": "none"}, "notes_on_the_results": {"notes": ["By Löwdin's projections, Sb's p orbital along the axis of Vzz holds 0.59 electrons, and the two across it 0.58 each on average. These counts move charge from anions to cations, so they compare only between sites with like neighbours, and to about 0.03 electron. In our tests an imbalance of under 0.2 electron followed the gradient poorly.", "Where the asymmetry is near 1, Vzz's sign and axis say little."]}, "run_times": {"this_property": ["r²SCAN single point with electric field gradients (23 atoms, 180 k-points): 26 s on 4 vCPUs (AMD EPYC).", "r²SCAN single point (23 atoms, 180 k-points): 48 s on 4 vCPUs (AMD EPYC).", "Together these used 4.9 vCPU-minutes."]}}